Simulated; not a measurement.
{"formula": "Sr2PtN2", "space_group": "I4/mmm", "property": "lattice thermal conductivity", "of": {"temperature_K": 600}, "method": {"name": "the phonons' Boltzmann equation with three-phonon, four-phonon and isotope scattering but none by spins, and wave-like tunnelling between branches, on forces from r²SCAN", "program": "The DFT code, phono3py 4.13 and FourPhonon 1.3, with our own scripts for the force constants", "known_error": "In our tests near 300 K, some in PBEsol, crystals that were too anharmonic for this method or had imaginary modes came out at 0.3 to 4 times the measured value."}, "notes": ["The crystal is taken as perfectly ordered, and any mixing of its elements on one kind of site, as in a solid solution, would usually lower the conductivity, and greatly if their masses differ widely.", "Wavevectors q are in the reciprocal axes of the conventional cell.", "The values leave out spin–orbit coupling.", "The remaining notes are on the crystal's structure and ground state.", "The ground state's two gaps alone don't show whether spin–orbit coupling has inverted the bands.", "The magnetic orders were compared without spin–orbit coupling, which is strong on Pt, and can change which is lowest.", "r²SCAN can choose the wrong magnetic order, or give one to a crystal that really has none."], "caution": "Some of these results are doubtful; see the notes after them.", "structure": {"cell": {"a": 3.859, "c": 12.813}, "sites": [["Sr", "4e", 0, 0, 0.3516], ["Pt", "2a", 0, 0, 0], ["N", "4e", 0, 0, 0.1493]], "relaxed_in": "r²SCAN", "starting_structure": "a calculated one from the Materials Project"}, "values": {"conductivity_W_per_m_K": null}, "ground_state": {"method": "r²SCAN", "program": "dft", "energy_above_hull_meV_per_atom": 5, "magnetic_order": "antiferromagnetic"}, "notes_on_the_results": {"notes": ["The conductivity isn't settled, since in displacements as large as thermal motion's at 600 K the cubic forces are 30.1% of the harmonic ones, and we trust force constants of the lattice at rest only up to 30%. Its phonons' widths are on average 3.3% of their frequencies. The fitted force constants give no imaginary phonon.", "The solution itself came to 3.59 W/(m K), as a mean over directions. That and the figures below may be far off, and count as no values. In our tests, crystals that were too anharmonic mostly came out at 0.4 to 0.9 times their measured conductivities, but CuI at 4 times. The force constants were fitted to the forces in 62 randomly displaced supercells, without the long-range forces of Born charges, which couldn't be calculated.", "By direction, the solution came to 3.13 W/(m K) in the plane of a and b, and 4.50 along c.", "The forces are those of the antiferromagnetic state that was calculated, at 0 K. Its spins then have less symmetry than the crystal, so the fit averages the force constants over their domains, and misses the harmonic forces by 2.2%. Heat that the spins carry is left out, and so is their scattering of phonons. That scattering would lower the lattice's part, above all where the spins are disordered. In our test at 300 K, MnF₂, MnO and MnTe, and NiO and Fe₂O₃ with a U, came out at 0.7 to 1.4 times their measured conductivities, but Cr₂O₃ at 3.4 times.", "The heat capacity is 2.08 MJ/(m³ K). In displacements as large as classical thermal motion's, the cubic forces are 30% of the harmonic ones. The strongest bonds set that figure, which says little of a loosely held atom. Over all the modes, most of which carry little heat, the phonons' widths are on average 3.3% of their frequencies. Four-phonon collisions make 16% of the scattering of those that carry the heat.", "Half of the heat is carried by phonons below 66 cm⁻¹, and nine tenths below 134, in a spectrum that reaches 739 and whose widest gap runs from 354 to 622. Half is carried by free paths of over 14 nm, in modes that hold 3.5% of the heat capacity. Half is carried by phonons that are faster than 2.1 km/s, and half by those that live longer than 6.8 ps. These medians follow whichever modes still carry the heat, so more scattering can raise them.", "By frequency, in steps of 50 cm⁻¹ from zero, the shares of the heat are 33, 46, 12, 2, 0 and 2%, with 4% above 300. By branch, counted from the lowest at each wavevector, the first 6 carry 28, 22, 26, 6, 5 and 2%, and the other 9 together 11%.", "These are the 8 modes with the largest shares of the heat on this mesh of 2,890 wavevectors, each with its number of equivalent wavevectors, its frequency, speed and lifetime, and their joint share: branch 3 at q = (1/17, 0, 0), ×4, 21 cm⁻¹, 4.0 km/s, 64 ps, 3.4%; branch 2 at q = (1/17, 1/17, 0), ×4, 16 cm⁻¹, 2.2 km/s, 190 ps, 2.5%; branch 3 at q = (1/17, 0, 1/5), ×8, 32 cm⁻¹, 4.7 km/s, 19 ps, 2.3%; branch 1 at q = (1/17, 0, 0), ×4, 10 cm⁻¹, 2.1 km/s, 140 ps, 1.9%; branch 1 at q = (1/17, 1/17, 1/5), ×8, 20 cm⁻¹, 2.2 km/s, 68 ps, 1.7%; branch 3 at q = (2/17, 0, 1/5), ×8, 46 cm⁻¹, 3.8 km/s, 17 ps, 1.1%; branch 2 at q = (0, 0, 1/5), ×2, 12 cm⁻¹, 2.2 km/s, 120 ps, 1.0%; branch 1 at q = (0, 0, 1/5), ×2, 12 cm⁻¹, 2.2 km/s, 120 ps, 1.0%. The modes nearest Γ also stand for the longer waves that the mesh misses, so their shares, and those of the lowest frequencies, depend on the mesh. The four-phonon rates are sampled at random, so the lifetime and share of a mode that is scattered mostly that way can be far off.", "It would be 32% higher without four-phonon scattering, the same with one isotope of each element, and 1% lower by relaxation times, which treat every collision as resisting the flow. Tunnelling between modes gives 4% of it, or 0.15 W/(m K), which is left out of the shares of the heat above. Our own correction for the longest sound waves, which phono3py's mesh samples poorly, gives 7% of the conductivity. In grains of 100 nm, whose walls scatter every phonon, it is 2.84 W/(m K), or 79% as much. That includes 0.15 W/(m K) of tunnelling, which was calculated again with the walls' scattering added to the modes' widths. Of the heat in those grains, tunnelling aside, half is carried below 73 cm⁻¹ and nine tenths below 151, and the lowest three branches carry 71%. With tunnelling, the conductivity within such a grain is 2.41 W/(m K) along a, 2.41 along b and 3.72 along c. Tunnelling isn't calculated again for the mean values without four-phonon scattering and with one isotope of each element, but is held at 0.15 W/(m K).", "By the fitted force constants, the lowest optical mode at Γ is 109 cm⁻¹, moving the atoms mostly perpendicular to c, with 96% of its kinetic energy on Sr; and the lowest mode of the waves that double the cell, at the zone-boundary point q = (0, 0, 1), is 55 cm⁻¹, moving the atoms mostly perpendicular to c, with 75% of its kinetic energy on Pt and 21% on Sr. A mode can be low because its atoms are heavy, so these shares needn't show which atom is held most loosely.", "A separate calculation of its harmonic spectrum, by frozen waves, found no imaginary mode at its own wavevectors.", "The remaining notes are on the crystal's structure and ground state.", "Without a U, the gap in r²SCAN of a compound with moments on an open d shell can be several times too narrow."]}, "run_times": {"this_property": ["Drawing of randomly displaced supercells: 1 s on 4 vCPUs (AMD EPYC).", "r²SCAN single point, 66 runs (spin-polarised): from 26 s (30 atoms, 30 k-points) to 94 s (50 atoms, 45 k-points) on 16 vCPUs (AMD EPYC), summing to 55 min.", "PBEsol+U single point, 6 runs (10 atoms, spin-polarised): from 7 s (36 k-points, light settings) to 11 s (75 k-points) on 4 vCPUs (AMD EPYC), summing to 55 s.", "PBEsol+U single point (10 atoms, 504 k-points, spin-polarised): 8 s on 16 vCPUs (AMD EPYC).", "PBEsol+U search for the lowest filling of the orbitals, 2 runs (10 atoms, 3×3×3 k-mesh, spin-polarised, light settings): 4 s each on 4 vCPUs (AMD EPYC).", "PBEsol+U relaxation, 2 runs (10 atoms, spin-polarised): 11 s (120 k-points, 6 steps) and 11 s (200 k-points, 3 steps) on 16 vCPUs (AMD EPYC).", "PBEsol+U single point with band energies, 3 runs (10 atoms, 504 k-points, spin-polarised): from 10 s (bands at 8 k-points) to 26 s (bands at 643 k-points) on 16 vCPUs (AMD EPYC), summing to 51 s.", "phono3py and FourPhonon, phonon Boltzmann transport with three-phonon scattering and randomly sampled four-phonon processes, after a fit of force constants to given forces (5 atoms, 2,890 three-phonon q-points): 2.7 min on 16 vCPUs (AMD EPYC).", "Together these used 16 vCPU-hours."]}}